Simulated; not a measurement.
{"formula": "Mg14CoFeO16", "space_group": "P4/mmm", "property": "phonon spectrum", "method": {"name": "harmonic phonons by finite displacements in r²SCAN+U", "program": "The DFT code for the forces and phonopy 4.13 for the interpolation, with our own scripts for the force constants and sums", "known_error": "In our tests of r²SCAN on magnetic insulators, mostly with a U, the highest optical frequency at Γ, without any longitudinal shift, was typically 1% from the measured one and at worst 35% (17 crystals), and the entropy, which lacks the spins' part, up to 22% too low (4)."}, "notes": ["The force constants are from frozen waves at 6 distinct wavevectors, on a superlattice that is at least 8 Å across.", "Its magnetic state has less symmetry than its space group, as has any distortion that comes with it, which can split modes, and where it makes two kinds of one named point, the softer is listed.", "The LO–TO splitting is from Born charges and ε∞ found by perturbation theory with PBEsol+U, on the crystal as relaxed in PBEsol+U, with a U of 3.32 eV on Co and 3.5 eV on Fe, so the longitudinal modes and the highest frequency are less sure than the rest.", "The optical frequencies at Γ are without the shift of the longitudinal modes.", "On a superlattice under 10 Å across the displacements may be off by 5% or more, since it has few of the long waves on which they rest.", "The sums over the modes are given whether or not the crystal survives to each temperature, and leave out anharmonicity, thermal expansion and the spins' part.", "But for a few atoms, the crystal's cell is nearly 16 copies of a smaller one.", "The smaller cell's bands and phonon branches are folded into this one's zone, so a gap may be direct, or a state or mode lie at Γ, only by that folding.", "An instability between the calculated wavevectors could be missed, as could a weak one to a uniform strain.", "The Debye temperature is that of a Debye spectrum with the same mean frequency, and can lie far from the usual one, which rests on the sound waves.", "The dispersion's lines are in the reciprocal axes of the conventional cell, and run from Γ up to the wave that doubles the primitive cell. A point with * is interpolated, which is least sure for the lowest branches, and can make a real mode imaginary. At ζ = 0 the longitudinal modes have their shift for that direction. On a superlattice under 10 Å across, a low mode with * can be off by half or more, as one was in our test of HfVGe. The moments make some equivalent directions unlike. Each line is only one of those, and its indices don't say which. Only the lowest and the highest modes are listed, and … stands for the rest.", "The remaining notes are on the crystal's structure and ground state.", "In our tests on oxides, the gap in r²SCAN with a U missed measured ones by 0.5 eV on average, and was about as often too wide as too narrow.", "r²SCAN+U can choose the wrong magnetic order, or give one to a crystal that really has none."], "caution": "Some of these results are doubtful; see the notes after them.", "values": {"has_imaginary_modes": false, "highest_frequency_cm-1": 689, "optical_frequencies_at_gamma_cm-1": [162, 180, 182, 198, 207, 210, 210, 216, 216, 220, 220, 258, 261, 273, 274, 281, 282, 287, 287, 288, 305, 305, 306, 316, 318, 321, 326, 326, 327, 329, 341, 354, 356, 361, 366, 368, 368, 371, 371, 374, 375, 377, 377, 377, 389, 391, 395, 396, 404, 410, 410, 412, 415, 416, 419, 419, 419, 420, 420, 422, 428, 429, 442, 443, 447, 449, 450, 450, 451, 451, 452, 452, 462, 464, 482, 490, 496, 496, 497, 498, 498, 506, 536, 536, 548, 575, 576, 576, 596, 597, 603, 626, 630], "highest_longitudinal_frequency_at_gamma_cm-1": 682, "frequencies_at_zone_boundary_cm-1": {"X": [108, 109, 113, 113, 161, 167, 192, 198, 205, 206, 211, 219, 233, 235, 246, 254, 266, 267, 268, 273, 282, 287, 291, 297, 301, 303, 310, 313, 313, 317, 338, 344, 344, 345, 349, 352, 352, 364, 373, 375, 375, 385, 386, 387, 390, 392, 395, 396, 397, 398, 398, 402, 403, 408, 408, 408, 411, 413, 418, 423, 426, 428, 428, 429, 430, 433, 436, 437, 440, 445, 449, 452, 459, 462, 463, 470, 482, 485, 486, 488, 511, 516, 518, 521, 529, 532, 533, 535, 556, 563, 600, 605, 625, 630, 673, 679], "M": [134, 135, 140, 147, 148, 153, 160, 160, 202, 204, 237, 239, 242, 245, 248, 251, 268, 269, 281, 282, 282, 287, 287, 288, 288, 289, 292, 298, 302, 306, 311, 311, 356, 358, 359, 360, 369, 374, 376, 377, 378, 381, 386, 387, 396, 396, 399, 400, 403, 403, 404, 406, 409, 409, 410, 410, 410, 414, 414, 415, 416, 416, 418, 419, 422, 423, 431, 443, 444, 449, 452, 453, 458, 459, 460, 463, 478, 488, 488, 495, 516, 516, 522, 522, 528, 528, 544, 544, 558, 558, 566, 566, 657, 657, 677, 689], "Z": [177, 182, 201, 205, 206, 206, 210, 224, 255, 255, 258, 262, 263, 263, 264, 269, 269, 270, 270, 277, 286, 286, 291, 292, 300, 309, 318, 321, 323, 326, 331, 333, 333, 338, 345, 345, 346, 347, 350, 355, 356, 356, 360, 363, 363, 367, 367, 368, 369, 369, 373, 380, 389, 401, 401, 402, 402, 410, 412, 413, 413, 416, 417, 423, 428, 438, 439, 439, 447, 450, 452, 454, 467, 468, 481, 481, 495, 495, 507, 520, 520, 546, 554, 557, 557, 564, 573, 573, 573, 573, 590, 596, 602, 607, 607, 630], "A": [182, 189, 200, 204, 207, 219, 223, 223, 237, 238, 240, 247, 249, 252, 254, 254, 271, 272, 273, 274, 286, 286, 287, 290, 291, 293, 311, 311, 317, 324, 325, 329, 352, 353, 369, 377, 379, 380, 380, 382, 382, 382, 383, 384, 384, 386, 387, 387, 387, 388, 388, 389, 391, 396, 396, 399, 399, 402, 405, 408, 408, 413, 414, 419, 422, 423, 423, 424, 425, 426, 432, 432, 442, 466, 466, 466, 467, 468, 485, 488, 519, 519, 543, 543, 544, 553, 553, 559, 600, 607, 613, 613, 622, 622, 630, 640], "R": [185, 195, 197, 197, 201, 212, 234, 237, 237, 250, 252, 254, 258, 264, 265, 266, 266, 268, 269, 277, 282, 285, 287, 288, 292, 292, 295, 301, 330, 330, 331, 333, 342, 345, 356, 356, 357, 358, 360, 360, 360, 363, 364, 371, 377, 379, 380, 382, 386, 390, 390, 395, 395, 399, 399, 400, 402, 402, 404, 405, 407, 411, 416, 418, 419, 424, 430, 438, 441, 456, 462, 465, 469, 470, 471, 475, 481, 482, 486, 492, 500, 521, 530, 532, 569, 573, 576, 578, 579, 587, 602, 604, 609, 613, 627, 632]}, "dispersion_cm-1": {"(ζ, 0, 0)": {"ζ = 0": [0, 0, 0, 162, 180, 182, 198, 207, 210, 210, 216, 216, 220, 220, 258, 261, 273, 274, "…", 597, 603, 626, 630, 681], "ζ = 1/4*": [57, 58, 86, 152, 155, 184, 190, 205, 211, 213, 216, 222, 223, 244, 246, "…", 601, 616, 630, 653, 682], "ζ = 1/2": [108, 109, 113, 113, 161, 167, 192, 198, 205, 206, 211, 219, 233, 235, 246, "…", 605, 625, 630, 673, 679]}, "(ζ, ζ, 0)": {"ζ = 0": [0, 0, 0, 162, 180, 182, 198, 207, 210, 210, 216, 216, 220, 220, 258, 261, 273, 274, "…", 596, 603, 626, 630, 682], "ζ = 1/4*": [70, 81, 126, 154, 155, 167, 175, 194, 201, 213, 225, 225, 227, 242, 261, 263, "…", 581, 632, 646, 660, 686], "ζ = 1/2": [134, 135, 140, 147, 148, 153, 160, 160, 202, 204, 237, 239, 242, 245, 248, "…", 566, 657, 657, 677, 689]}, "(0, 0, ζ)": {"ζ = 0": [0, 0, 0, 163, 180, 182, 198, 208, 210, 210, 216, 216, 219, 220, 258, 261, 273, 274, "…", 597, 603, 626, 630, 678], "ζ = 1/4*": [111, 111, 166, 179, 193, 196, 217, 221, 221, 222, 224, 228, 240, 258, 262, "…", 597, 606, 622, 628, 663], "ζ = 1/2": [177, 182, 201, 205, 205, 206, 210, 224, 255, 255, 258, 262, 263, 263, 264, "…", 596, 602, 607, 607, 630]}}, "density_of_states": {"bin_width_cm-1": 40, "percent_of_modes": [0, 0, 1, 2, 4, 6, 9, 10, 7, 15, 19, 9, 4, 5, 5, 2, 2, 0]}, "mean_frequency_cm-1": 385, "mean_frequency_by_element_cm-1": {"Mg": 346, "Co": 225, "Fe": 227, "O": 440}, "debye_temperature_of_the_mean_frequency_K": 739, "widest_gap_cm-1": 0, "zero_point_energy_meV_per_atom": 71.6, "vibrational_free_energy_meV_per_atom": {"50 K": 72, "100 K": 71, "200 K": 67, "298 K": 55, "600 K": -15, "1000 K": -164}, "vibrational_entropy_J_per_K_mol_atoms": {"50 K": 0.2, "100 K": 1.6, "200 K": 7.9, "298 K": 14.4, "600 K": 29.3, "1000 K": 41.4}, "isochoric_heat_capacity_J_per_K_mol_atoms": {"50 K": 0.6, "100 K": 4.5, "200 K": 13.8, "298 K": 18.7, "600 K": 23.1, "1000 K": 24.3}, "isochoric_specific_heat_at_298_K_J_per_g_K": 0.84, "mean_on_site_force_constant_N_per_m": {"Mg": 187, "Co": 201, "Fe": 195, "O": 193}, "rms_displacement_along_one_axis_at_298_K_Å": {"Mg": 0.064, "Co": 0.06, "Fe": 0.061, "O": 0.064}, "rms_displacement_along_one_axis_at_0_K_Å": {"Mg": 0.047, "Co": 0.038, "Fe": 0.039, "O": 0.051}, "rms_displacement_by_axis_at_298_K_Å": {"Mg": {"c": 0.064, "perpendicular to c": 0.064}, "Co": {"c": 0.058, "perpendicular to c": 0.061}, "Fe": {"c": 0.064, "perpendicular to c": 0.06}, "O": {"c": 0.064, "perpendicular to c": 0.064}}}, "structure": {"cell": {"a": 8.451, "c": 4.203}, "sites": [["Mg", "2e", 0, 0.5, 0.5], ["Mg", "4k", 0.25, 0.25, 0.5], ["Mg", "4l", 0.2495, 0, 0], ["Mg", "4n", 0.2473, 0.5, 0], ["Co", "1b", 0, 0, 0.5], ["Fe", "1d", 0.5, 0.5, 0.5], ["O", "1a", 0, 0, 0], ["O", "1c", 0.5, 0.5, 0], ["O", "2f", 0, 0.5, 0], ["O", "4j", 0.2502, 0.2502, 0], ["O", "4m", 0.2523, 0, 0.5], ["O", "4o", 0.2441, 0.5, 0.5]], "relaxed_in": "r²SCAN+U (U = 2.3 eV on Co and 2.5 eV on Fe)", "starting_structure": "a calculated one from the Materials Project"}, "ground_state": {"method": "r²SCAN+U", "program": "dft", "energy_above_hull_meV_per_atom": 11, "magnetic_order": "antiferromagnetic"}, "notes_on_the_results": {"notes": ["The zone's boundary is listed only where a wave doubles the cell. The softest mode there has 46% of its kinetic energy on Mg, 32% on O and 22% on Co, and moves the atoms mostly along c. Co moves furthest.", "The spectrum has no gap wider than 6 cm⁻¹.", "The forces are those of its calculated antiferromagnetic order at 0 K.", "Its d or f orbitals are ordered, and how its modes split depends on which of their states the search found.", "The remaining notes are on the crystal's structure and ground state.", "The lowest calculated mixture of competing phases rests on the fitted energy of Co, with which that metal's compounds are usually off by 0.1 eV for each of its atoms, and seldom by over 0.3. Alloys and other metal-rich compounds of Co are left out in r²SCAN+U, and one of them might lower the mixture."]}, "run_times": {"this_property": ["r²SCAN+U single point, 248 runs (spin-polarised): from 65 s (64 atoms, 48 k-points) to 11 min (128 atoms, 24 k-points) on 16 vCPUs, summing to 19 h.", "PBEsol+U single point, 2 runs (64 atoms, 16 k-points, spin-polarised): 19 to 32 s each on 16 vCPUs (AMD EPYC).", "PBEsol+U search for the lowest filling of the orbitals (64 atoms, 4 k-points, spin-polarised, light settings): 2.4 min on 16 vCPUs (AMD EPYC).", "PBEsol+U relaxation, 2 runs (64 atoms, spin-polarised): 50 s (16 k-points, 6 steps) and 63 s (80 k-points, 2 steps) on 16 vCPUs (AMD EPYC).", "PBEsol+U single point with band energies, 2 runs (64 atoms, 80 k-points, spin-polarised): 63 s (bands at 48 k-points) and 2.1 min (bands at 65 k-points) on 16 vCPUs (AMD EPYC).", "PBEsol+U DFPT permittivity and Born charges with their ground state (64 atoms, 30 k-points, further k-points of its own for the field's response, spin-polarised): 6.5 min on 16 vCPUs (AMD EPYC).", "phonopy, phonon spectrum and thermal properties from given force constants (32 atoms): 30 s on 4 vCPUs (Intel Xeon).", "phonopy, phonon density of states from given force constants (32 atoms): 9 s on 4 vCPUs (Intel Xeon).", "phonopy, phonon dispersion from given force constants (32 atoms): 2 s on 4 vCPUs (Intel Xeon).", "Together these used 309 vCPU-hours."]}}